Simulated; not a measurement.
{"material": "amorphous Hf₀.₇Ga₀.₃O₁.₁₃N₀.₄₈ on GaN", "family": "amorphous insulators on GaN and silicon carbide", "design": {"channel": "GaN", "host": "Hf", "guest": "Ga", "share": 0.3, "nitrogen": 0.3}, "what": "one periodic stack of amorphous Hf₀.₇Ga₀.₃O₁.₁₃N₀.₄₈ and GaN(0001), with two interfaces", "formula": "Ga133Hf30H18N143O54", "method": "Quenched from the melt with the learned potential PET-MAD, and partly relaxed in r²SCAN with the channel's inner planes held. The barriers use this stack's line-up, HSE06 edges for the channel, and dielectric-dependent PBE0 edges for the vibrating glass. The channel is two mirrored halves, whose backs are capped with hydrogen and face each other across a gap.", "check_against_measurements": {"summary": "Barriers for holes were compared with 18 photoemission values from three groups, mostly of simple oxides on GaN. A change of insulator within one group's values was 0.63 eV off, against 1.03 eV for predicting no change, but among the metal oxides alone it was hardly better than predicting no change. Barriers for electrons failed the same check (1.6 eV off, no better than no change), and oxynitrides, the interface's own dipole and the other properties are unchecked.", "properties": {"barrier for holes": {"bar": "missed, with an error in a change of 0.63 eV, where 0.5 was allowed and predicting no change gives 1.03", "least_change_taken_as_resolved": "0.65 eV"}}, "failed": {"barrier for electrons": "an error in a change of 1.63 eV, against a bar of 0.50 and 1.60 for predicting no change"}}, "known_limit": "Against 12 measured cases on GaN and SiC, ten of this method's conduction edges were within about 0.8 eV, as often high as low. MgO's was about 3 eV too low, and that of an oxide of Al and Ti 1.5 eV too high. So a change in the barrier for electrons between insulators was no better than predicting none.", "caveats": ["By our own rule, a cell is partly crystallised if its cations' strongest Bragg peak is over half a perfect crystal's. Glassy ones have 0.15 to 0.4 of it, and some lie between.", "The hybrid's gaps of these glasses can miss those of real films by about 2 eV either way. Silica's is 9.9 eV against a measured 8.9 (Afanas'ev and Stesmans, 2000), and MgO's barriers on GaN are 2.3 eV for holes and 0.1 for electrons, against a measured 1.2 and 2.8 (Supardan and colleagues, 2019)."], "against_photoemission": "This very pair wasn't compared. In the check's HfO₂ on GaN, the barrier for holes is 0.31 eV above the median of 2 series of measurements (whose values span 1.3 eV). Nitrogen moves the valence edge, and this design may miss by another amount.", "quench_ps": 13.8, "partly_crystallised": false, "strongest_bragg_peak_of_the_cations": 0.211, "barriers_ev": {"electrons": 1.453, "holes": -0.077}, "r2scan_gap_at_one_k_point_ev": 1.691, "largest_force_left_ev_angstrom": 0.048, "structure_from_learned_potential": {"lattice_angstrom": [[9.567, 5.524, 0.0], [-9.567, 5.524, 0.0], [0.0, 0.0, 44.835]], "sites_fractional": [["Ga", 0.0094, 0.5075, 0.6273], ["Ga", 0.1685, 0.8432, 0.6259], ["Ga", 0.9987, 0.0072, 0.6208], ["Ga", 0.1719, 0.3384, 0.6256], ["Ga", 0.3449, 0.6744, 0.6243], ["Ga", 0.3364, 0.1743, 0.6206], ["Ga", 0.5078, 0.508, 0.6261], ["Ga", 0.6707, 0.8412, 0.6292], ["Ga", 0.5013, 0.0106, 0.628], ["Ga", 0.6688, 0.3411, 0.6234], ["Ga", 0.8414, 0.6684, 0.628], ["Ga", 0.8309, 0.1738, 0.628], ["N", 0.1742, 0.6762, 0.613], ["N", 0.3352, 0.0038, 0.611], ["N", 0.1674, 0.1736, 0.6096], ["N", 0.3394, 0.5037, 0.611], ["N", 0.5068, 0.8459, 0.6128], ["N", 0.5045, 0.3435, 0.6097], ["N", 0.6747, 0.6743, 0.6135], ["N", 0.8296, 0.007, 0.6109], ["N", 0.6657, 0.1719, 0.6115], ["N", 0.8426, 0.5052, 0.6118], ["N", 0.0007, 0.8365, 0.6112], ["N", 0.0036, 0.3383, 0.6131], ["Ga", 0.1673, 0.6679, 0.5684], ["Ga", 0.3341, 0.9993, 0.5675], ["Ga", 0.1665, 0.168, 0.5665], ["Ga", 0.3344, 0.5, 0.5676], ["Ga", 0.5021, 0.8361, 0.5686], ["Ga", 0.5014, 0.3358, 0.5667], ["Ga", 0.6683, 0.6683, 0.569], ["Ga", 0.8309, 0.0007, 0.5679], ["Ga", 0.6665, 0.1665, 0.5681], ["Ga", 0.8351, 0.5012, 0.568], ["Ga", 0.9996, 0.8325, 0.5676], ["Ga", 0.0001, 0.3336, 0.5686], ["N", 0.0, 0.5, 0.5536], ["N", 0.1667, 0.8333, 0.5536], ["N", 0.0, 0.0, 0.5536], ["N", 0.1667, 0.3333, 0.5536], ["N", 0.3333, 0.6667, 0.5536], ["N", 0.3333, 0.1667, 0.5536], ["N", 0.5, 0.5, 0.5536], ["N", 0.6667, 0.8333, 0.5536], ["N", 0.5, 0.0, 0.5536], ["N", 0.6667, 0.3333, 0.5536], ["N", 0.8333, 0.6667, 0.5536], ["N", 0.8333, 0.1667, 0.5536], ["Ga", 0.0, 0.5, 0.5099], ["Ga", 0.1667, 0.8333, 0.5099], ["Ga", 0.0, 0.0, 0.5099], ["Ga", 0.1667, 0.3333, 0.5099], ["Ga", 0.3333, 0.6667, 0.5099], ["Ga", 0.3333, 0.1667, 0.5099], ["Ga", 0.5, 0.5, 0.5099], ["Ga", 0.6667, 0.8333, 0.5099], ["Ga", 0.5, 0.0, 0.5099], ["Ga", 0.6667, 0.3333, 0.5099], ["Ga", 0.8333, 0.6667, 0.5099], ["Ga", 0.8333, 0.1667, 0.5099], ["N", 0.1667, 0.6667, 0.4957], ["N", 0.3333, 1.0, 0.4957], ["N", 0.1667, 0.1667, 0.4957], ["N", 0.3333, 0.5, 0.4957], ["N", 0.5, 0.8333, 0.4957], ["N", 0.5, 0.3333, 0.4957], ["N", 0.6667, 0.6667, 0.4957], ["N", 0.8333, 1.0, 0.4957], ["N", 0.6667, 0.1667, 0.4957], ["N", 0.8333, 0.5, 0.4957], ["N", 0.0, 0.8333, 0.4957], ["N", 1.0, 0.3333, 0.4957], ["Ga", 0.1667, 0.6667, 0.452], ["Ga", 0.3333, 1.0, 0.452], ["Ga", 0.1667, 0.1667, 0.452], ["Ga", 0.3333, 0.5, 0.452], ["Ga", 0.5, 0.8333, 0.452], ["Ga", 0.5, 0.3333, 0.452], ["Ga", 0.6667, 0.6667, 0.452], ["Ga", 0.8333, 1.0, 0.452], ["Ga", 0.6667, 0.1667, 0.452], ["Ga", 0.8333, 0.5, 0.452], ["Ga", 0.0, 0.8333, 0.452], ["Ga", 1.0, 0.3333, 0.452], ["N", 0.0, 0.5, 0.4377], ["N", 0.1667, 0.8333, 0.4377], ["N", 0.0, 0.0, 0.4377], ["N", 0.1667, 0.3333, 0.4377], ["N", 0.3333, 0.6667, 0.4377], ["N", 0.3333, 0.1667, 0.4377], ["N", 0.5, 0.5, 0.4377], ["N", 0.6667, 0.8333, 0.4377], ["N", 0.5, 0.0, 0.4377], ["N", 0.6667, 0.3333, 0.4377], ["N", 0.8333, 0.6667, 0.4377], ["N", 0.8333, 0.1667, 0.4377], ["Ga", 0.0, 0.5, 0.3941], ["Ga", 0.1667, 0.8333, 0.3941], ["Ga", 0.0, 0.0, 0.3941], ["Ga", 0.1667, 0.3333, 0.3941], ["Ga", 0.3333, 0.6667, 0.3941], ["Ga", 0.3333, 0.1667, 0.3941], ["Ga", 0.5, 0.5, 0.3941], ["Ga", 0.6667, 0.8333, 0.3941], ["Ga", 0.5, 0.0, 0.3941], ["Ga", 0.6667, 0.3333, 0.3941], ["Ga", 0.8333, 0.6667, 0.3941], ["Ga", 0.8333, 0.1667, 0.3941], ["N", 0.1667, 0.6667, 0.3798], ["N", 0.3333, 1.0, 0.3798], ["N", 0.1667, 0.1667, 0.3798], ["N", 0.3333, 0.5, 0.3798], ["N", 0.5, 0.8333, 0.3798], ["N", 0.5, 0.3333, 0.3798], ["N", 0.6667, 0.6667, 0.3798], ["N", 0.8333, 1.0, 0.3798], ["N", 0.6667, 0.1667, 0.3798], ["N", 0.8333, 0.5, 0.3798], ["N", 0.0, 0.8333, 0.3798], ["N", 1.0, 0.3333, 0.3798], ["H", 0.3333, 1.0, 0.3571], ["H", 0.1667, 0.1667, 0.3571], ["H", 0.3333, 0.5, 0.3571], ["H", 0.5, 0.8333, 0.3571], ["H", 0.6667, 0.6667, 0.3571], ["H", 0.6667, 0.1667, 0.3571], ["H", 0.8333, 0.5, 0.3571], ["H", 0.0, 0.8333, 0.3571], ["H", 1.0, 0.3333, 0.3571], ["Ga", 0.9989, 0.4975, 0.003], ["Ga", 0.1627, 0.8332, 0.9989], ["Ga", 0.9909, 0.9936, 0.0024], ["Ga", 0.1557, 0.3206, 0.9977], ["Ga", 0.3261, 0.6599, 0.9999], ["Ga", 0.334, 0.1683, 0.9982], ["Ga", 0.4995, 0.5025, 0.9996], ["Ga", 0.6595, 0.8346, 0.9984], ["Ga", 0.4907, 0.9967, 0.0018], ["Ga", 0.6653, 0.3348, 0.0041], ["Ga", 0.834, 0.6699, 0.001], ["Ga", 0.8196, 0.1635, 0.0036], ["N", 0.1647, 0.6683, 0.0141], ["N", 0.3262, 0.0014, 0.014], ["N", 0.1647, 0.1614, 0.0129], ["N", 0.3245, 0.4903, 0.0133], ["N", 0.4917, 0.8289, 0.0143], ["N", 0.495, 0.3336, 0.0139], ["N", 0.6667, 0.671, 0.0136], ["N", 0.8251, 0.9972, 0.0153], ["N", 0.6553, 0.1643, 0.0165], ["N", 0.8336, 0.5026, 0.0157], ["N", 0.9994, 0.8328, 0.0153], ["N", 0.9952, 0.3275, 0.0148], ["Ga", 0.1677, 0.6682, 0.0579], ["Ga", 0.3321, 0.0005, 0.0578], ["Ga", 0.1672, 0.1665, 0.0574], ["Ga", 0.3319, 0.4982, 0.0572], ["Ga", 0.4993, 0.8324, 0.0579], ["Ga", 0.4985, 0.3333, 0.058], ["Ga", 0.667, 0.6679, 0.0576], ["Ga", 0.8315, 0.9987, 0.0585], ["Ga", 0.6651, 0.1661, 0.0594], ["Ga", 0.8342, 0.5014, 0.0589], ["Ga", 0.0005, 0.8332, 0.0584], ["Ga", 0.0004, 0.3325, 0.0584], ["N", 0.0, 0.5, 0.0722], ["N", 0.1667, 0.8333, 0.0722], ["N", 0.0, 0.0, 0.0722], ["N", 0.1667, 0.3333, 0.0722], ["N", 0.3333, 0.6667, 0.0722], ["N", 0.3333, 0.1667, 0.0722], ["N", 0.5, 0.5, 0.0722], ["N", 0.6667, 0.8333, 0.0722], ["N", 0.5, 0.0, 0.0722], ["N", 0.6667, 0.3333, 0.0722], ["N", 0.8333, 0.6667, 0.0722], ["N", 0.8333, 0.1667, 0.0722], ["Ga", 0.0, 0.5, 0.1159], ["Ga", 0.1667, 0.8333, 0.1159], ["Ga", 0.0, 0.0, 0.1159], ["Ga", 0.1667, 0.3333, 0.1159], ["Ga", 0.3333, 0.6667, 0.1159], ["Ga", 0.3333, 0.1667, 0.1159], ["Ga", 0.5, 0.5, 0.1159], ["Ga", 0.6667, 0.8333, 0.1159], ["Ga", 0.5, 0.0, 0.1159], ["Ga", 0.6667, 0.3333, 0.1159], ["Ga", 0.8333, 0.6667, 0.1159], ["Ga", 0.8333, 0.1667, 0.1159], ["N", 0.1667, 0.6667, 0.1301], ["N", 0.3333, 1.0, 0.1301], ["N", 0.1667, 0.1667, 0.1301], ["N", 0.3333, 0.5, 0.1301], ["N", 0.5, 0.8333, 0.1301], ["N", 0.5, 0.3333, 0.1301], ["N", 0.6667, 0.6667, 0.1301], ["N", 0.8333, 1.0, 0.1301], ["N", 0.6667, 0.1667, 0.1301], ["N", 0.8333, 0.5, 0.1301], ["N", 0.0, 0.8333, 0.1301], ["N", 1.0, 0.3333, 0.1301], ["Ga", 0.1667, 0.6667, 0.1738], ["Ga", 0.3333, 1.0, 0.1738], ["Ga", 0.1667, 0.1667, 0.1738], ["Ga", 0.3333, 0.5, 0.1738], ["Ga", 0.5, 0.8333, 0.1738], ["Ga", 0.5, 0.3333, 0.1738], ["Ga", 0.6667, 0.6667, 0.1738], ["Ga", 0.8333, 1.0, 0.1738], ["Ga", 0.6667, 0.1667, 0.1738], ["Ga", 0.8333, 0.5, 0.1738], ["Ga", 0.0, 0.8333, 0.1738], ["Ga", 1.0, 0.3333, 0.1738], ["N", 0.0, 0.5, 0.1881], ["N", 0.1667, 0.8333, 0.1881], ["N", 0.0, 0.0, 0.1881], ["N", 0.1667, 0.3333, 0.1881], ["N", 0.3333, 0.6667, 0.1881], ["N", 0.3333, 0.1667, 0.1881], ["N", 0.5, 0.5, 0.1881], ["N", 0.6667, 0.8333, 0.1881], ["N", 0.5, 0.0, 0.1881], ["N", 0.6667, 0.3333, 0.1881], ["N", 0.8333, 0.6667, 0.1881], ["N", 0.8333, 0.1667, 0.1881], ["Ga", 0.0, 0.5, 0.2317], ["Ga", 0.1667, 0.8333, 0.2317], ["Ga", 0.0, 0.0, 0.2317], ["Ga", 0.1667, 0.3333, 0.2317], ["Ga", 0.3333, 0.6667, 0.2317], ["Ga", 0.3333, 0.1667, 0.2317], ["Ga", 0.5, 0.5, 0.2317], ["Ga", 0.6667, 0.8333, 0.2317], ["Ga", 0.5, 0.0, 0.2317], ["Ga", 0.6667, 0.3333, 0.2317], ["Ga", 0.8333, 0.6667, 0.2317], ["Ga", 0.8333, 0.1667, 0.2317], ["N", 0.1667, 0.6667, 0.246], ["N", 0.3333, 1.0, 0.246], ["N", 0.1667, 0.1667, 0.246], ["N", 0.3333, 0.5, 0.246], ["N", 0.5, 0.8333, 0.246], ["N", 0.5, 0.3333, 0.246], ["N", 0.6667, 0.6667, 0.246], ["N", 0.8333, 1.0, 0.246], ["N", 0.6667, 0.1667, 0.246], ["N", 0.8333, 0.5, 0.246], ["N", 0.0, 0.8333, 0.246], ["N", 1.0, 0.3333, 0.246], ["H", 0.3333, 1.0, 0.2687], ["H", 0.1667, 0.1667, 0.2687], ["H", 0.3333, 0.5, 0.2687], ["H", 0.5, 0.8333, 0.2687], ["H", 0.6667, 0.6667, 0.2687], ["H", 0.6667, 0.1667, 0.2687], ["H", 0.8333, 0.5, 0.2687], ["H", 0.0, 0.8333, 0.2687], ["H", 1.0, 0.3333, 0.2687], ["N", 0.8732, 0.6596, 0.6713], ["O", 0.8992, 0.1378, 0.7285], ["O", 0.564, 0.5282, 0.8475], ["O", 0.6983, 0.2718, 0.7735], ["O", 0.2084, 0.154, 0.7098], ["O", 0.8774, 0.4796, 0.8013], ["O", 0.4215, 0.0169, 0.781], ["O", 0.9975, 0.4846, 0.9615], ["O", 0.1636, 0.8563, 0.9574], ["Hf", 0.3586, 0.3997, 0.8731], ["Ga", 0.6071, 0.9497, 0.8362], ["O", 0.2056, 0.3644, 0.668], ["Hf", 0.9587, 0.6831, 0.8209], ["O", 0.1519, 0.2237, 0.8865], ["N", 0.1751, 0.3175, 0.7665], ["Ga", 0.8594, 0.5136, 0.9463], ["O", 0.3745, 0.741, 0.7752], ["Hf", 0.7102, 0.5857, 0.8841], ["Hf", 0.0672, 0.1229, 0.7412], ["O", 0.6623, 0.3555, 0.6641], ["N", 0.9449, 0.9262, 0.716], ["O", 0.4178, 0.7999, 0.8414], ["Ga", 0.5529, 0.7496, 0.7746], ["Hf", 0.2252, 0.5251, 0.7606], ["Ga", 0.3944, 0.4029, 0.7593], ["O", 0.5268, 0.5294, 0.9593], ["N", 0.0172, 0.9952, 0.7779], ["N", 0.8072, 0.0983, 0.7946], ["O", 0.6114, 0.8319, 0.9574], ["Hf", 0.3142, 0.988, 0.9276], ["O", 0.6086, 0.704, 0.8976], ["Ga", 0.7412, 0.0606, 0.7544], ["N", 0.7755, 0.4139, 0.7169], ["Hf", 0.2276, 0.5377, 0.6908], ["Hf", 0.7775, 0.4854, 0.7646], ["O", 0.0304, 0.1295, 0.8358], ["O", 0.9834, 0.0066, 0.6615], ["N", 0.7831, 0.4662, 0.9084], ["Hf", 0.2143, 0.9623, 0.7796], ["N", 0.1055, 0.2684, 0.9547], ["O", 0.3017, 0.5572, 0.8659], ["N", 0.5656, 0.4068, 0.7716], ["Hf", 0.9503, 0.4883, 0.8782], ["O", 0.1593, 0.8812, 0.6679], ["O", 0.0593, 0.5302, 0.6691], ["Hf", 0.9432, 0.1792, 0.8732], ["O", 0.1253, 0.6122, 0.9069], ["O", 0.9856, 0.343, 0.9035], ["N", 0.3515, 0.4812, 0.7217], ["Hf", 0.6686, 0.2092, 0.6923], ["O", 0.5284, 0.5096, 0.6702], ["Ga", 0.7689, 0.8789, 0.8912], ["O", 0.7741, 0.1283, 0.9636], ["O", 0.8795, 0.6802, 0.9601], ["Hf", 0.4199, 0.8924, 0.7428], ["O", 0.9418, 0.963, 0.962], ["Hf", 0.4808, 0.6452, 0.9341], ["Hf", 0.3422, 0.6012, 0.8225], ["Ga", 0.9194, 0.1126, 0.9464], ["O", 0.8255, 0.5523, 0.8545], ["N", 0.2745, 0.9443, 0.7325], ["O", 0.1183, 0.7732, 0.7939], ["O", 0.691, 0.3641, 0.9636], ["Hf", 0.7726, 0.2469, 0.813], ["O", 0.9284, 0.6686, 0.7402], ["Hf", 0.8412, 0.0195, 0.6881], ["O", 0.3779, 0.7299, 0.7152], ["O", 0.4673, 0.998, 0.961], ["N", 0.7904, 0.683, 0.7924], ["N", 0.6636, 0.8473, 0.7419], ["Hf", 0.5709, 0.314, 0.9274], ["O", 0.3338, 0.1923, 0.6607], ["Hf", 0.9587, 0.5713, 0.7047], ["O", 0.6744, 0.6279, 0.7195], ["Hf", 0.184, 0.2093, 0.8048], ["O", 0.2961, 0.3772, 0.8296], ["O", 0.8649, 0.78, 0.9026], ["O", 0.9083, 0.3203, 0.8502], ["Hf", 0.8279, 0.7845, 0.7468], ["O", 0.2358, 0.0656, 0.8206], ["Ga", 0.9892, 0.8534, 0.937], ["O", 0.4751, 0.243, 0.7119], ["Ga", 0.4739, 0.1088, 0.868], ["O", 0.3669, 0.2067, 0.8695], ["Ga", 0.694, 0.5144, 0.6883], ["N", 0.5363, 0.131, 0.9102], ["O", 0.381, 0.657, 0.664], ["Hf", 0.2838, 0.7454, 0.8769], ["N", 0.6749, 0.8445, 0.6718], ["Hf", 0.5036, 0.197, 0.7561], ["O", 0.3131, 0.4641, 0.9156], ["O", 0.6391, 0.8277, 0.8104], ["Ga", 0.6011, 0.545, 0.8058], ["Ga", 0.1924, 0.1918, 0.9294], ["O", 0.1032, 0.5345, 0.7278], ["O", 0.0927, 0.653, 0.8526], ["Hf", 0.1664, 0.0246, 0.8656], ["Hf", 0.3521, 0.3353, 0.6909], ["O", 0.9806, 0.865, 0.8419], ["O", 0.3058, 0.6184, 0.9591], ["N", 0.8072, 0.1721, 0.67], ["N", 0.2883, 0.9364, 0.8799], ["N", 0.4498, 0.5625, 0.7873], ["Hf", 0.3155, 0.0433, 0.6923], ["N", 0.8164, 0.0495, 0.911], ["O", 0.5242, 0.4315, 0.9016], ["N", 0.6024, 0.1203, 0.8394], ["O", 0.4407, 0.8276, 0.9114], ["N", 0.7782, 0.9746, 0.8555], ["Hf", 0.6098, 0.9979, 0.9319], ["Hf", 0.5473, 0.7035, 0.7015], ["Hf", 0.1407, 0.4665, 0.9328], ["O", 0.4837, 0.0476, 0.6698], ["O", 0.1671, 0.5231, 0.802], ["O", 0.36, 0.1912, 0.9509], ["Hf", 0.8628, 0.9445, 0.8148], ["Ga", 0.9816, 0.8537, 0.6817], ["N", 0.1388, 0.0103, 0.9149], ["O", 0.3108, 0.1862, 0.7684], ["N", 0.6002, 0.0786, 0.7314]]}, "structure_after_r2scan": {"lattice_angstrom": [[9.567, 5.524, 0.0], [-9.567, 5.524, 0.0], [0.0, 0.0, 44.835]], "sites_fractional": [["Ga", 0.0113, 0.5048, 0.6278], ["Ga", 0.1696, 0.8405, 0.6258], ["Ga", 0.9994, 0.0046, 0.621], ["Ga", 0.1732, 0.3364, 0.6258], ["Ga", 0.3452, 0.6709, 0.6252], ["Ga", 0.3369, 0.1709, 0.6205], ["Ga", 0.5084, 0.5053, 0.6263], ["Ga", 0.6713, 0.8372, 0.6289], ["Ga", 0.5014, 0.0075, 0.628], ["Ga", 0.6693, 0.3375, 0.6237], ["Ga", 0.8425, 0.6649, 0.6279], ["Ga", 0.8313, 0.1694, 0.6282], ["N", 0.1752, 0.6736, 0.6131], ["N", 0.3359, 0.0012, 0.6106], ["N", 0.1681, 0.1713, 0.6096], ["N", 0.3403, 0.5016, 0.6109], ["N", 0.5068, 0.8425, 0.6129], ["N", 0.5054, 0.3409, 0.6098], ["N", 0.6756, 0.6707, 0.6131], ["N", 0.8303, 0.004, 0.6107], ["N", 0.6664, 0.1691, 0.6115], ["N", 0.8436, 0.5017, 0.6118], ["N", 0.0017, 0.8343, 0.6111], ["N", 0.0044, 0.3356, 0.6132], ["Ga", 0.1677, 0.6674, 0.5686], ["Ga", 0.3341, 0.9989, 0.5675], ["Ga", 0.1665, 0.1681, 0.5667], ["Ga", 0.3345, 0.4997, 0.5678], ["Ga", 0.5019, 0.8357, 0.5689], ["Ga", 0.5016, 0.3358, 0.567], ["Ga", 0.6683, 0.6678, 0.569], ["Ga", 0.831, 0.0004, 0.5679], ["Ga", 0.6664, 0.1662, 0.5683], ["Ga", 0.8354, 0.5008, 0.5682], ["Ga", 0.9997, 0.8322, 0.5677], ["Ga", 0.9999, 0.3331, 0.569], ["N", 0.0, 0.5, 0.5536], ["N", 0.1667, 0.8333, 0.5536], ["N", 0.0, 0.0, 0.5536], ["N", 0.1667, 0.3333, 0.5536], ["N", 0.3333, 0.6667, 0.5536], ["N", 0.3333, 0.1667, 0.5536], ["N", 0.5, 0.5, 0.5536], ["N", 0.6667, 0.8333, 0.5536], ["N", 0.5, 0.0, 0.5536], ["N", 0.6667, 0.3333, 0.5536], ["N", 0.8333, 0.6667, 0.5536], ["N", 0.8333, 0.1667, 0.5536], ["Ga", 0.0, 0.5, 0.5099], ["Ga", 0.1667, 0.8333, 0.5099], ["Ga", 0.0, 0.0, 0.5099], ["Ga", 0.1667, 0.3333, 0.5099], ["Ga", 0.3333, 0.6667, 0.5099], ["Ga", 0.3333, 0.1667, 0.5099], ["Ga", 0.5, 0.5, 0.5099], ["Ga", 0.6667, 0.8333, 0.5099], ["Ga", 0.5, 0.0, 0.5099], ["Ga", 0.6667, 0.3333, 0.5099], ["Ga", 0.8333, 0.6667, 0.5099], ["Ga", 0.8333, 0.1667, 0.5099], ["N", 0.1667, 0.6667, 0.4957], ["N", 0.3333, 1.0, 0.4957], ["N", 0.1667, 0.1667, 0.4957], ["N", 0.3333, 0.5, 0.4957], ["N", 0.5, 0.8333, 0.4957], ["N", 0.5, 0.3333, 0.4957], ["N", 0.6667, 0.6667, 0.4957], ["N", 0.8333, 1.0, 0.4957], ["N", 0.6667, 0.1667, 0.4957], ["N", 0.8333, 0.5, 0.4957], ["N", 0.0, 0.8333, 0.4957], ["N", 1.0, 0.3333, 0.4957], ["Ga", 0.1667, 0.6667, 0.452], ["Ga", 0.3333, 1.0, 0.452], ["Ga", 0.1667, 0.1667, 0.452], ["Ga", 0.3333, 0.5, 0.452], ["Ga", 0.5, 0.8333, 0.452], ["Ga", 0.5, 0.3333, 0.452], ["Ga", 0.6667, 0.6667, 0.452], ["Ga", 0.8333, 1.0, 0.452], ["Ga", 0.6667, 0.1667, 0.452], ["Ga", 0.8333, 0.5, 0.452], ["Ga", 0.0, 0.8333, 0.452], ["Ga", 1.0, 0.3333, 0.452], ["N", 0.0, 0.5, 0.4377], ["N", 0.1667, 0.8333, 0.4377], ["N", 0.0, 0.0, 0.4377], ["N", 0.1667, 0.3333, 0.4377], ["N", 0.3333, 0.6667, 0.4377], ["N", 0.3333, 0.1667, 0.4377], ["N", 0.5, 0.5, 0.4377], ["N", 0.6667, 0.8333, 0.4377], ["N", 0.5, 0.0, 0.4377], ["N", 0.6667, 0.3333, 0.4377], ["N", 0.8333, 0.6667, 0.4377], ["N", 0.8333, 0.1667, 0.4377], ["Ga", 0.0, 0.5, 0.3941], ["Ga", 0.1667, 0.8333, 0.3941], ["Ga", 0.0, 0.0, 0.3941], ["Ga", 0.1667, 0.3333, 0.3941], ["Ga", 0.3333, 0.6667, 0.3941], ["Ga", 0.3333, 0.1667, 0.3941], ["Ga", 0.5, 0.5, 0.3941], ["Ga", 0.6667, 0.8333, 0.3941], ["Ga", 0.5, 0.0, 0.3941], ["Ga", 0.6667, 0.3333, 0.3941], ["Ga", 0.8333, 0.6667, 0.3941], ["Ga", 0.8333, 0.1667, 0.3941], ["N", 0.1667, 0.6667, 0.3798], ["N", 0.3333, 1.0, 0.3798], ["N", 0.1667, 0.1667, 0.3798], ["N", 0.3333, 0.5, 0.3798], ["N", 0.5, 0.8333, 0.3798], ["N", 0.5, 0.3333, 0.3798], ["N", 0.6667, 0.6667, 0.3798], ["N", 0.8333, 1.0, 0.3798], ["N", 0.6667, 0.1667, 0.3798], ["N", 0.8333, 0.5, 0.3798], ["N", 0.0, 0.8333, 0.3798], ["N", 1.0, 0.3333, 0.3798], ["H", 0.3333, 1.0, 0.3571], ["H", 0.1667, 0.1667, 0.3571], ["H", 0.3333, 0.5, 0.3571], ["H", 0.5, 0.8333, 0.3571], ["H", 0.6667, 0.6667, 0.3571], ["H", 0.6667, 0.1667, 0.3571], ["H", 0.8333, 0.5, 0.3571], ["H", 0.0, 0.8333, 0.3571], ["H", 1.0, 0.3333, 0.3571], ["Ga", 0.9995, 0.4955, 0.0023], ["Ga", 0.1635, 0.8313, 0.9987], ["Ga", 0.9916, 0.9912, 0.0017], ["Ga", 0.1557, 0.3175, 0.9971], ["Ga", 0.327, 0.6579, 0.9993], ["Ga", 0.3352, 0.1664, 0.9973], ["Ga", 0.4998, 0.5003, 0.9991], ["Ga", 0.6603, 0.8323, 0.998], ["Ga", 0.4914, 0.9944, 0.0012], ["Ga", 0.6655, 0.333, 0.0037], ["Ga", 0.8347, 0.6676, 0.0004], ["Ga", 0.8202, 0.1616, 0.0028], ["N", 0.1654, 0.6661, 0.0139], ["N", 0.3274, 0.9997, 0.0139], ["N", 0.1653, 0.1589, 0.0127], ["N", 0.3252, 0.4885, 0.0131], ["N", 0.4926, 0.8269, 0.0142], ["N", 0.4956, 0.3318, 0.0138], ["N", 0.6674, 0.6689, 0.0134], ["N", 0.8262, 0.9956, 0.015], ["N", 0.6561, 0.1624, 0.0162], ["N", 0.8344, 0.5008, 0.0155], ["N", 0.9997, 0.8307, 0.0151], ["N", 0.9955, 0.3256, 0.0145], ["Ga", 0.1675, 0.6678, 0.0576], ["Ga", 0.3321, 0.0005, 0.0575], ["Ga", 0.1674, 0.1663, 0.0571], ["Ga", 0.3319, 0.498, 0.0569], ["Ga", 0.4992, 0.8322, 0.0576], ["Ga", 0.4981, 0.3329, 0.0577], ["Ga", 0.6671, 0.6677, 0.0573], ["Ga", 0.8317, 0.9985, 0.0581], ["Ga", 0.6651, 0.1657, 0.059], ["Ga", 0.8341, 0.5011, 0.0586], ["Ga", 0.0004, 0.8329, 0.0581], ["Ga", 0.0004, 0.3322, 0.058], ["N", 0.0, 0.5, 0.0722], ["N", 0.1667, 0.8333, 0.0722], ["N", 0.0, 0.0, 0.0722], ["N", 0.1667, 0.3333, 0.0722], ["N", 0.3333, 0.6667, 0.0722], ["N", 0.3333, 0.1667, 0.0722], ["N", 0.5, 0.5, 0.0722], ["N", 0.6667, 0.8333, 0.0722], ["N", 0.5, 0.0, 0.0722], ["N", 0.6667, 0.3333, 0.0722], ["N", 0.8333, 0.6667, 0.0722], ["N", 0.8333, 0.1667, 0.0722], ["Ga", 0.0, 0.5, 0.1159], ["Ga", 0.1667, 0.8333, 0.1159], ["Ga", 0.0, 0.0, 0.1159], ["Ga", 0.1667, 0.3333, 0.1159], ["Ga", 0.3333, 0.6667, 0.1159], ["Ga", 0.3333, 0.1667, 0.1159], ["Ga", 0.5, 0.5, 0.1159], ["Ga", 0.6667, 0.8333, 0.1159], ["Ga", 0.5, 0.0, 0.1159], ["Ga", 0.6667, 0.3333, 0.1159], ["Ga", 0.8333, 0.6667, 0.1159], ["Ga", 0.8333, 0.1667, 0.1159], ["N", 0.1667, 0.6667, 0.1301], ["N", 0.3333, 1.0, 0.1301], ["N", 0.1667, 0.1667, 0.1301], ["N", 0.3333, 0.5, 0.1301], ["N", 0.5, 0.8333, 0.1301], ["N", 0.5, 0.3333, 0.1301], ["N", 0.6667, 0.6667, 0.1301], ["N", 0.8333, 1.0, 0.1301], ["N", 0.6667, 0.1667, 0.1301], ["N", 0.8333, 0.5, 0.1301], ["N", 0.0, 0.8333, 0.1301], ["N", 1.0, 0.3333, 0.1301], ["Ga", 0.1667, 0.6667, 0.1738], ["Ga", 0.3333, 1.0, 0.1738], ["Ga", 0.1667, 0.1667, 0.1738], ["Ga", 0.3333, 0.5, 0.1738], ["Ga", 0.5, 0.8333, 0.1738], ["Ga", 0.5, 0.3333, 0.1738], ["Ga", 0.6667, 0.6667, 0.1738], ["Ga", 0.8333, 1.0, 0.1738], ["Ga", 0.6667, 0.1667, 0.1738], ["Ga", 0.8333, 0.5, 0.1738], ["Ga", 0.0, 0.8333, 0.1738], ["Ga", 1.0, 0.3333, 0.1738], ["N", 0.0, 0.5, 0.1881], ["N", 0.1667, 0.8333, 0.1881], ["N", 0.0, 0.0, 0.1881], ["N", 0.1667, 0.3333, 0.1881], ["N", 0.3333, 0.6667, 0.1881], ["N", 0.3333, 0.1667, 0.1881], ["N", 0.5, 0.5, 0.1881], ["N", 0.6667, 0.8333, 0.1881], ["N", 0.5, 0.0, 0.1881], ["N", 0.6667, 0.3333, 0.1881], ["N", 0.8333, 0.6667, 0.1881], ["N", 0.8333, 0.1667, 0.1881], ["Ga", 0.0, 0.5, 0.2317], ["Ga", 0.1667, 0.8333, 0.2317], ["Ga", 0.0, 0.0, 0.2317], ["Ga", 0.1667, 0.3333, 0.2317], ["Ga", 0.3333, 0.6667, 0.2317], ["Ga", 0.3333, 0.1667, 0.2317], ["Ga", 0.5, 0.5, 0.2317], ["Ga", 0.6667, 0.8333, 0.2317], ["Ga", 0.5, 0.0, 0.2317], ["Ga", 0.6667, 0.3333, 0.2317], ["Ga", 0.8333, 0.6667, 0.2317], ["Ga", 0.8333, 0.1667, 0.2317], ["N", 0.1667, 0.6667, 0.246], ["N", 0.3333, 1.0, 0.246], ["N", 0.1667, 0.1667, 0.246], ["N", 0.3333, 0.5, 0.246], ["N", 0.5, 0.8333, 0.246], ["N", 0.5, 0.3333, 0.246], ["N", 0.6667, 0.6667, 0.246], ["N", 0.8333, 1.0, 0.246], ["N", 0.6667, 0.1667, 0.246], ["N", 0.8333, 0.5, 0.246], ["N", 0.0, 0.8333, 0.246], ["N", 1.0, 0.3333, 0.246], ["H", 0.3333, 1.0, 0.2687], ["H", 0.1667, 0.1667, 0.2687], ["H", 0.3333, 0.5, 0.2687], ["H", 0.5, 0.8333, 0.2687], ["H", 0.6667, 0.6667, 0.2687], ["H", 0.6667, 0.1667, 0.2687], ["H", 0.8333, 0.5, 0.2687], ["H", 0.0, 0.8333, 0.2687], ["H", 1.0, 0.3333, 0.2687], ["N", 0.8772, 0.6524, 0.6706], ["O", 0.8946, 0.1239, 0.7293], ["O", 0.566, 0.5265, 0.8462], ["O", 0.7066, 0.2619, 0.7723], ["O", 0.2112, 0.1471, 0.7096], ["O", 0.8879, 0.4713, 0.8002], ["O", 0.4176, 0.0133, 0.781], ["O", 0.9976, 0.4796, 0.961], ["O", 0.1632, 0.8514, 0.9575], ["Hf", 0.3604, 0.3951, 0.8728], ["Ga", 0.6199, 0.9529, 0.8319], ["O", 0.2098, 0.3592, 0.6677], ["Hf", 0.9663, 0.6703, 0.8206], ["O", 0.1535, 0.2192, 0.8858], ["N", 0.1384, 0.2971, 0.7685], ["Ga", 0.8587, 0.5081, 0.9457], ["O", 0.3946, 0.7477, 0.7764], ["Hf", 0.7135, 0.5782, 0.883], ["Hf", 0.068, 0.1147, 0.7412], ["O", 0.6641, 0.3479, 0.6643], ["N", 0.95, 0.9199, 0.7151], ["O", 0.4288, 0.8092, 0.8413], ["Ga", 0.5583, 0.7372, 0.7723], ["Hf", 0.223, 0.5032, 0.7638], ["Ga", 0.415, 0.3991, 0.7566], ["O", 0.5249, 0.5233, 0.959], ["N", 0.0071, 0.9729, 0.7761], ["N", 0.7793, 0.0647, 0.7965], ["O", 0.6124, 0.826, 0.9574], ["Hf", 0.3137, 0.9803, 0.9274], ["O", 0.6102, 0.6942, 0.8977], ["Ga", 0.7357, 0.0435, 0.7547], ["N", 0.7845, 0.4057, 0.7164], ["Hf", 0.2328, 0.5308, 0.6925], ["Hf", 0.7866, 0.4759, 0.7637], ["O", 0.0287, 0.1156, 0.835], ["O", 0.9808, 0.9992, 0.6614], ["N", 0.7851, 0.4574, 0.9078], ["Hf", 0.21, 0.9554, 0.7794], ["N", 0.1045, 0.262, 0.9545], ["O", 0.3208, 0.5639, 0.8653], ["N", 0.5765, 0.3976, 0.7716], ["Hf", 0.9529, 0.4783, 0.8776], ["O", 0.1615, 0.8753, 0.6673], ["O", 0.0664, 0.5245, 0.6691], ["Hf", 0.9449, 0.1698, 0.872], ["O", 0.129, 0.6043, 0.9058], ["O", 0.9882, 0.335, 0.9027], ["N", 0.35, 0.4643, 0.7221], ["Hf", 0.6682, 0.1995, 0.6925], ["O", 0.5311, 0.5038, 0.6698], ["Ga", 0.7672, 0.87, 0.8906], ["O", 0.7741, 0.1237, 0.9631], ["O", 0.8792, 0.6749, 0.9597], ["Hf", 0.4146, 0.88, 0.7432], ["O", 0.9421, 0.9578, 0.9615], ["Hf", 0.4812, 0.641, 0.9336], ["Hf", 0.3816, 0.6175, 0.8227], ["Ga", 0.918, 0.1067, 0.9457], ["O", 0.827, 0.5402, 0.8536], ["N", 0.2683, 0.9318, 0.7326], ["O", 0.1225, 0.7673, 0.7928], ["O", 0.6905, 0.3596, 0.9634], ["Hf", 0.7737, 0.2385, 0.8125], ["O", 0.934, 0.661, 0.7397], ["Hf", 0.8382, 0.0073, 0.689], ["O", 0.3869, 0.7223, 0.7156], ["O", 0.467, 0.9907, 0.9607], ["N", 0.7959, 0.6749, 0.7928], ["N", 0.6745, 0.8385, 0.7408], ["Hf", 0.5718, 0.3078, 0.927], ["O", 0.3344, 0.1823, 0.6603], ["Hf", 0.9675, 0.5648, 0.7049], ["O", 0.6769, 0.6151, 0.7195], ["Hf", 0.1848, 0.2107, 0.805], ["O", 0.3015, 0.3716, 0.8297], ["O", 0.8667, 0.7721, 0.9018], ["O", 0.9126, 0.3111, 0.8491], ["Hf", 0.8419, 0.7822, 0.7472], ["O", 0.2326, 0.0595, 0.8196], ["Ga", 0.9893, 0.8484, 0.9363], ["O", 0.4785, 0.2324, 0.7121], ["Ga", 0.4763, 0.1025, 0.8676], ["O", 0.3679, 0.2, 0.8689], ["Ga", 0.7006, 0.5086, 0.6882], ["N", 0.5359, 0.1239, 0.91], ["O", 0.3816, 0.6499, 0.6644], ["Hf", 0.2891, 0.7399, 0.8755], ["N", 0.6762, 0.8329, 0.6712], ["Hf", 0.508, 0.1881, 0.7564], ["O", 0.3134, 0.4595, 0.9152], ["O", 0.6253, 0.7892, 0.8115], ["Ga", 0.6063, 0.5362, 0.8046], ["Ga", 0.1907, 0.1859, 0.9289], ["O", 0.1117, 0.5308, 0.7288], ["O", 0.0956, 0.6447, 0.8522], ["Hf", 0.1719, 0.02, 0.8648], ["Hf", 0.3536, 0.3258, 0.69], ["O", 0.9813, 0.8515, 0.8412], ["O", 0.3056, 0.6139, 0.9589], ["N", 0.805, 0.1603, 0.6701], ["N", 0.2901, 0.9303, 0.8795], ["N", 0.4476, 0.5455, 0.784], ["Hf", 0.3139, 0.0346, 0.6929], ["N", 0.8174, 0.042, 0.9101], ["O", 0.5276, 0.4239, 0.9004], ["N", 0.6075, 0.1219, 0.8393], ["O", 0.445, 0.8202, 0.9109], ["N", 0.7793, 0.9629, 0.8545], ["Hf", 0.6101, 0.992, 0.9312], ["Hf", 0.5526, 0.6929, 0.7012], ["Hf", 0.1408, 0.4609, 0.9323], ["O", 0.483, 0.0405, 0.6694], ["O", 0.1978, 0.5373, 0.8051], ["O", 0.3615, 0.1861, 0.9513], ["Hf", 0.8606, 0.9152, 0.8156], ["Ga", 0.9835, 0.8459, 0.6811], ["N", 0.1406, 0.0057, 0.9145], ["O", 0.3082, 0.1924, 0.7673], ["N", 0.5958, 0.0655, 0.7315]]}, "definitions": "The barrier for holes is the channel's valence edge less the insulator's, and that for electrons is the insulator's conduction edge less the channel's. By our own rule, the glass's valence edge passes over one filled level for every 20 anions, which in oxides usually puts it 0.2 to 0.7 eV under the highest, and with nitrogen can put it further. Its conduction edge passes over up to as many empty levels that are spread over fewer than ten atoms.", "run_times": ["r²SCAN and HSE06 on the channel's crystal (4 atoms): 11 s on 16 vCPUs (Intel Xeon).", "melt, quench and vibrations of the glass with PET-MAD, 6 runs (107 atoms): 1,888 to 2,049 s each on 4 vCPUs (AMD EPYC).", "r²SCAN relaxation of the glass in the DFT code, 6 runs (107 atoms): 468 to 764 s each on 16 vCPUs (Intel Xeon).", "levels of the glass in the DFT code, once with HSE06 and twice with dielectric-dependent PBE0, 6 runs (107 atoms): 777 to 1,648 s each on 16 vCPUs (Intel Xeon).", "melt and quench of the insulator on the channel with PET-MAD, 10 runs (288 atoms): 1,226 to 1,923 s each on 16 vCPUs (AMD EPYC, Intel Xeon).", "r²SCAN relaxation of the stack in the DFT code, 10 runs (378 atoms): 568 to 1,302 s each on 16 vCPUs (Intel Xeon)."]}